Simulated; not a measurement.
{"formula": "La2Pt3GeSi4", "space_group": "P-4m2", "property": "orbital make-up of the electronic states", "method": {"name": "r²SCAN, with Löwdin's projections of the states", "program": "our DFT code", "known_error": "In our tests on 61 crystals, our DFT code and VASP agreed within 0.05 eV on a centre and 1 point on a share nine times in ten, but another choice of orbitals often changes a share by 10 to 60% of itself, and typically moves a centre by 0.1 eV, or by 0.3 for an early metal's d and 0.7 for a metal's p."}, "notes": ["Our DFT code projects the states on free atoms' orbitals, made orthogonal by Löwdin's method, and our own script averages over energy, so counts and shares are approximate.", "A shell's centre is the mean energy of the middle 80% of its filled states, over all its element's atoms, and its marks are the means around their 10% and 90% points. Its count includes its share of the bonds, so a formally empty shell has one too.", "Energies are from the Fermi level, and states are counted down to −12 eV, or −17 for La 5d, Ge 4s, Ge 4p and Si 3p. A shell may have gaps between its marks, so its centre is a mean and needn't be a level. Weight in a distant band can pull a mark far out, and the centre too.", "Densities of states are of both spins, and are converged to about 5%, except beside narrow peaks and in dips. Those at the Fermi level are averaged over about 0.1 eV, so beside a steep edge they take in its tail.", "The rest of the states lies in shells that aren't named, such as most elements' outer s, or in no orbital, as between the atoms. Most metals' empty p shells aren't projected on, so their neighbours' counts and shares take in part of that weight.", "The d shell of La is wide enough to take in part of the neighbours' states, so its weight in the filled states and at the Fermi level can be too high.", "The f shell of La is empty in the free atom, so its count is mixed in from other states, and its weight in the filled states and at the Fermi level depends much on the projection.", "These states are calculated without spin–orbit coupling, which would split Pt 5d."], "values": {"filled_shells": {"La 5d": {"electrons_per_atom": 2.3, "centre_eV": -3.04, "lower_mark_eV": -8.6, "upper_mark_eV": -0.5}, "La 4f": {"electrons_per_atom": 0.2, "centre_eV": -2.21, "lower_mark_eV": -6.1, "upper_mark_eV": -0.3}, "Pt 5d": {"electrons_per_atom": 8.9, "centre_eV": -4.34, "lower_mark_eV": -6.3, "upper_mark_eV": -2.3}, "Ge 4s": {"electrons_per_atom": 1.4, "centre_eV": -8.68, "lower_mark_eV": -11.8, "upper_mark_eV": -1.8}, "Ge 4p": {"electrons_per_atom": 2.6, "centre_eV": -4.6, "lower_mark_eV": -9.3, "upper_mark_eV": -1.3}, "Si 3p": {"electrons_per_atom": 2.7, "centre_eV": -3.98, "lower_mark_eV": -7.7, "upper_mark_eV": -0.9}}, "states_at_the_fermi_level_per_eV_per_atom": 0.3, "mean_states_per_eV_per_atom_in_ranges_from_the_fermi_level": {"−1.5 to 0 eV": 0.43, "−0.3 to 0 eV": 0.3, "0 to 0.3 eV": 0.28, "0 to 1.5 eV": 0.26}, "shares_at_the_fermi_level_percent": {"Si 3p": 33, "La 5d": 26, "Pt 5d": 15, "La 4f": 6, "Ge 4p": 4, "Ge 4s": 1, "the rest": 15}, "states_at_the_fermi_level_per_eV_per_atom_of_its_element": {"La 5d": 0.39, "La 4f": 0.089, "Pt 5d": 0.15, "Ge 4s": 0.044, "Ge 4p": 0.11, "Si 3p": 0.25}}, "structure": {"cell": {"a": 4.345, "c": 9.794}, "sites": [["La", "2g", 0, 0.5, 0.253], ["Pt", "1a", 0, 0, 0], ["Pt", "2g", 0, 0.5, 0.6183], ["Ge", "1b", 0.5, 0.5, 0], ["Si", "1c", 0.5, 0.5, 0.5], ["Si", "1d", 0, 0, 0.5], ["Si", "2g", 0, 0.5, 0.8663]], "relaxed_in": "r²SCAN", "starting_structure": "a calculated one from the Alexandria database"}, "ground_state": {"method": "r²SCAN", "program": "our DFT code", "energy_above_hull_meV_per_atom": 20, "magnetic_order": "none"}, "notes_on_the_results": {"notes": ["Within 1.5 eV of the Fermi level the density of states, per eV and atom and averaged over about 0.1 eV, is highest (0.60) at the lower end of that range. Within 1.5 eV of the Fermi level it is lowest (0.17) at +0.55 eV."]}, "run_times": {"this_property": ["Our DFT code, r²SCAN single point with density of states (10 atoms, 256 k-points, 1,575-point k-mesh for the density of states): 25 s on 16 vCPUs (AMD EPYC)."]}}